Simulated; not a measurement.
{"formula": "PbTiO3", "space_group": "R-3c", "property": "elastic stiffness", "method": {"name": "r²SCAN, from the stresses under strains of about 1% with the atoms relaxed, at 0 K", "program": "dft", "known_error": "In our tests of r²SCAN on semiconductors and insulators without moments, the bulk modulus was typically 6% from the measured one (167 crystals), and the shear modulus 4%, mostly too high (57)."}, "notes": ["The constants are the independent ones, in Voigt's notation, with x along a and y in the plane of a and b.", "The first three moduli are a polycrystal's, as Hill's means of Reuss's and Voigt's bounds, and they give the sound speeds and the Debye temperature. The hydrostatic bulk modulus is a single crystal's, in the limit of zero pressure. The minimum conductivity is Cahill's estimate of what vibrations alone would carry in the same solid fully disordered, at high temperature, and isn't the crystal's.", "An elastically stable crystal can still have unstable vibrations.", "The values leave out spin–orbit coupling.", "The remaining notes are on the crystal's structure and ground state.", "A real form can lie above another if it is made at high pressure or temperature. DFT can also misrank two forms, as r²SCAN puts rutile above anatase, and hcp Co above bcc.", "The gap in r²SCAN is typically 20 to 30% too narrow, by our tests."], "caution": "The crystal's structure or ground state is in some doubt; see the notes after the results.", "values": {"bulk_modulus_GPa": 192, "shear_modulus_GPa": 88.2, "young_modulus_GPa": 229, "poisson_ratio": 0.3, "elastically_stable": true, "elastic_constants_GPa": {"C11": 312, "C12": 143, "C13": 122, "C33": 327, "C44": 89.9, "C14": 20.2}, "density_g_per_cm3": 8.26, "hydrostatic_bulk_modulus_GPa": 192, "bulk_modulus_bounds_GPa": [192, 192], "shear_modulus_bounds_GPa": [86.0, 90.5], "universal_anisotropy_index": 0.26, "bulk_over_shear_modulus": 2.17, "young_moduli_along_x_y_z_GPa": [222, 222, 262], "linear_compressibilities_along_x_y_z_per_TPa": [1.72, 1.72, 1.78], "longitudinal_sound_speed_km_per_s": 6.12, "transverse_sound_speed_km_per_s": 3.27, "mean_sound_speed_km_per_s": 3.65, "debye_temperature_K": 472, "minimum_lattice_thermal_conductivity_W_per_m_K": 1.3}, "measured": ["Measured on TiPbO3 (P4mm): Debye temperature 337 K (polycrystal, calorimetric, specific heat).", "Measured on PbTiO3 (perovskite, P4mm): Poisson's ratio 0.2 (ceramic, approximate).", "Measured on PbTiO3 (tetragonal perovskite, P4mm): Poisson's ratio 0.2.", "Measured on PbTiO3 (P4mm): Young's modulus 81 GPa (298 K).", "Measured on PbTiO3 (P4mm): bulk modulus 81.56 GPa.", "Measured on PbTiO3 (tetragonal perovskite, P4mm): bulk modulus 85.7 GPa (X-ray diffraction).", "Measured on PbTiO3 (tetragonal perovskite, P4mm): bulk modulus 88 GPa (single crystal, Brillouin light scattering).", "Measured on PbTiO3 (tetragonal perovskite, P4mm): density 7.97 g/cm³.", "Measured on PbTiO3 (P4mm): density 7.9 g/cm³ (single crystal)."], "structure": {"cell": {"a": 5.567, "c": 13.618}, "sites": [["Pb", "6a", 0, 0, 0.25], ["Ti", "6b", 0, 0, 0], ["O", "18e", 0.4816, 0, 0.25]], "relaxed_in": "r²SCAN", "starting_structure": "a calculated one from the Open Quantum Materials Database"}, "ground_state": {"method": "r²SCAN", "program": "dft", "energy_above_hull_meV_per_atom": 29, "magnetic_order": "none"}, "notes_on_the_results": {"notes": ["The remaining notes are on the crystal's structure and ground state.", "The crystal lies 29 meV per atom above another structure of this formula, a measured one (COD 2107521) in space group P4mm."]}, "run_times": {"this_property": ["r²SCAN relaxation in a fixed cell for the elastic constants, 4 runs (10 atoms, 196 k-points): from 12 s (6 steps) to 15 s (7 steps) on 16 vCPUs, summing to 53 s.", "r²SCAN relaxation in a fixed cell for the elastic constants (10 atoms, 196 k-points, 1 step): 9 s on 4 vCPUs (AMD EPYC).", "Together these used 15 vCPU-minutes."]}}